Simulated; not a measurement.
{"formula": "K3YSc2S6", "space_group": "C2/m", "property": "band gap", "method": {"name": "HSE06, without phonons or spin–orbit coupling, but for the values that name the coupling", "program": "dft", "known_error": "In our tests on 150 semiconductors to which it gave 1 to 4 eV, HSE06 missed the measured gap by 0.3 eV on average, and was up to about 1 eV too narrow in ionic ones."}, "notes": ["HSE06's band edges were sought on its k-mesh, at points where the ground state's bands lie at or near their edges, and where its own levels pointed to a narrower gap. So a place that symmetry doesn't fix is usually taken from those bands, and is only rough.", "Coordinates of k are in the reciprocal axes of the conventional cell."], "structure": {"cell": {"a": 6.754, "b": 11.7, "c": 7.62, "beta": 107.21}, "sites": [["K", "2a", 0, 0, 0], ["K", "4g", 0, 0.3355, 0], ["Y", "2d", 0, 0.5, 0.5], ["Sc", "4h", 0, 0.1669, 0.5], ["S", "4i", 0.2195, 0, 0.6958], ["S", "8j", 0.2384, 0.3271, 0.6963]], "relaxed_in": "r²SCAN", "starting_structure": "a calculated one from the Alexandria database"}, "values": {"band_gap_eV": 2.98, "gap_type": "indirect", "valence_top_at": "Γ", "conduction_bottom_at": "zone-boundary point k = (0, 1, 0)", "least_direct_gap_eV": 3.49, "least_direct_gap_at": "near k = (0, 0.89, 0)", "band_gap_with_spin_orbit_eV": 2.95}, "ground_state": {"method": "r²SCAN", "program": "dft", "energy_above_hull_meV_per_atom": 8, "band_gap_eV": 2.31, "magnetic_order": "none"}, "notes_on_the_results": {"notes": ["The gap with spin–orbit coupling is HSE06's, less the 0.03 eV that the coupling takes from the gap in r²SCAN on this structure."]}, "run_times": {"this_property": ["HSE06 single point with band energies (12 atoms, 36 k-points, bands at 4 k-points): 27 s on 16 vCPUs (Intel Xeon).", "r²SCAN+SOC single point with band energies (12 atoms, 40 k-points, with a search for the band edges over many further k-points): 18 s on 16 vCPUs (Intel Xeon).", "Together these used 12 vCPU-minutes.", "Of these, the runs added for a study of the band edges with spin–orbit coupling (methods run: r²SCAN+SOC) used 4.8 vCPU-minutes.", "A calculation may also rest on runs that weren't added for it."]}}